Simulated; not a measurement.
{"formula": "Ho10Mn13C18", "space_group": "I-43m", "property": "electric field gradients and quadrupole couplings", "method": {"name": "r²SCAN", "program": "our DFT code", "known_error": "In our tests on 74 crystals, none a known magnet or with a U, 83 quadrupole couplings lay typically 10% from the measured ones, but small ones can be far off, and in four salts with nearly degenerate d orbitals Fe's Mössbauer splittings were mostly 1.6 to 3 times too large."}, "notes": ["The gradients are for atoms at rest. Vzz is the tensor's principal value of largest size. A coupling is the size of eQVzz/h, for the isotope's tabulated quadrupole moment Q (Stone, IAEA, INDC(NDS)-0833, 2021). A site's number counts its element's sites in the structure's order.", "In our tests on five metals of lanthanides with 4f in the core, each relaxed in both codes, our DFT code's and VASP's gradients at atoms other than the lanthanide and Pt differed by up to a quarter, and small ones and their asymmetries by more.", "Any hyperfine field from the 4f moments of Ho is left out.", "The remaining notes are on the crystal's structure and ground state.", "Ho is calculated as trivalent, with its 4f electrons held in the core, so their moment and levels are left out. Its PAW file is pslibrary's, regenerated with an added f projector that was set by agreement with VASP.", "A non-collinear magnetic order, of which none was calculated, may be lower.", "r²SCAN can give a metal moments that are too large, or that the real one lacks, and can choose the wrong order."], "caution": "Some of these results are doubtful; see the notes after them.", "structure": {"cell": {"a": 10.107}, "sites": [["Ho", "8c", 0.2053, 0.2053, 0.2053], ["Ho", "12d", 0.25, 0.5, 0], ["Mn", "2a", 0, 0, 0], ["Mn", "24g", 0.0783, 0.0783, 0.7377], ["C", "12e", 0.4315, 0, 0], ["C", "24g", 0.2418, 0.2418, 0.4616]], "relaxed_in": "r²SCAN", "starting_structure": "a calculated one from the Materials Project"}, "values": {"sites": {"Ho1": {"Vzz_1e21_V_per_m2": null}, "Ho2": {"Vzz_1e21_V_per_m2": null}, "Mn1": {"Vzz_1e21_V_per_m2": -0.67, "asymmetry": 0.0, "Vzz_axis": "along ⟨111⟩", "isotope": "55Mn", "quadrupole_coupling_size_MHz": 5.38, "highest_NQR_line_MHz": 1.61}, "Mn2": {"Vzz_1e21_V_per_m2": 5.17, "asymmetry": 0.56, "isotope": "55Mn", "quadrupole_coupling_size_MHz": 41.3, "highest_NQR_line_MHz": 11.7}, "C1": {"Vzz_1e21_V_per_m2": -2.11, "asymmetry": 0.85}, "C2": {"Vzz_1e21_V_per_m2": 1.33, "asymmetry": 0.26}}}, "ground_state": {"method": "r²SCAN", "program": "our DFT code", "energy_above_hull_meV_per_atom": 0, "magnetic_order_without_4f_moments": "ferrimagnetic", "kind_of_order_is_decided_in_this_method": false}, "notes_on_the_results": {"notes": ["In 10²¹ V/m², Vzz comes out as −2.92 (asymmetry 0.35) at Ho1 and +12.5 (asymmetry 0.04) at Ho2. That isn't given as a value, since the 4f electrons are frozen as a round shell, which leaves out their own gradient.", "By Löwdin's projections, Mn1's d orbitals hold 5.44 electrons, and dxy + dx²−y² − (dxz + dyz)/2 − dz² is −0.03, with z along the axis of Vzz; Mn2's d orbitals hold 5.76 electrons, and dxy + dx²−y² − (dxz + dyz)/2 − dz² is −0.01, with z along the axis of Vzz. These counts move charge from anions to cations, so they compare only between sites with like neighbours, and to about 0.03 electron. A positive imbalance makes Vzz more positive, but uneven p orbitals, which aren't counted, often outweigh it.", "The structure's symmetry would allow no gradient at Mn1, but the magnetic order, or a distortion too slight to be shown, breaks that symmetry.", "At C1 and C2, a coarser mesh of k-points may change the gradient by up to a quarter, or by 0.04 × 10²¹ V/m² where it is small.", "The gradients are those of the magnetic state, whose order, uneven filling of the orbitals or slight distortion can give a site a gradient or an asymmetry that the structure's symmetry forbids. Where it makes a site's atoms differ, the largest is given. Vzz runs from +4.29 to +5.17 at Mn2, from −2.92 to −2.40 at Ho1, from +10.9 to +12.5 at Ho2, from −2.11 to −1.90 at C1 and from +1.00 to +1.33 at C2. An NQR line leaves out the hyperfine field of that order, which would split it.", "Where the asymmetry is near 1, Vzz's sign and axis say little.", "The remaining notes are on the crystal's structure and ground state.", "The magnetic order is undecided, since the lowest states are too close to rank with confidence.", "In its magnetic order, a distortion shifts atoms by up to 0.05 Å, which is averaged out in the structure that is given."]}, "run_times": {"this_property": ["Our DFT code, r²SCAN single point with electric field gradients, 2 runs (41 atoms, spin-polarised): 2.9 min (5×5×5 k-mesh) and 5.7 min (6×6×6 k-mesh) on 16 vCPUs.", "Our DFT code, r²SCAN single point (41 atoms, 6×6×6 k-mesh, spin-polarised): 5.4 min on 16 vCPUs (AMD EPYC).", "Together these used 3.7 vCPU-hours."]}}